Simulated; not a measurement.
{"formula": "LiHo3Ge2O8F2", "space_group": "C2/c", "property": "point defect", "of": {"defect": "Er on Ho's site", "site": ["Ho", "4e", 0, 0.7104, 0.25]}, "method": {"name": "DD-RSH-CAM supercell at one k-point, with the atoms held where r²SCAN left them after a search in PBEsol, and corrected for its size, with the 4f electrons of Er held in the core, as many as Er³⁺ has", "program": "VASP 6.6.1, with our DFT code for the band gap and the permittivities, and pydefect 0.10.1 for the correction", "known_error": "This sort of defect wasn't checked systematically, but donors' levels deeper than 0.1 eV were 0.4 eV from measured ones on average, and anion vacancies' 0.2 eV; any level at which the 4f shell of Er gains or loses an electron is missing, and so is any charge that needs one."}, "notes": ["The 4f electrons of Er are held in the core, so any band edge, level or trapping that they would bring is left out.", "An electron that might trap itself beside it wasn't sought. Only the nearest neighbours are listed, so longer bonds may be left out.", "In our tests on nine oxides of Zn, Cd or main-group metals, DD-RSH-CAM's gap was always wider than the measured one, by 0.7 eV on average. So this gap may be too wide, and levels may lie nearer one edge or both than is given.", "The remaining notes are on the crystal's structure and ground state.", "Ho is calculated as trivalent, with its 4f electrons held in the core, so their moment and levels are left out. Its PAW file is pslibrary's, regenerated with an added f projector that was set by agreement with VASP.", "The gap in r²SCAN is usually too narrow, but the 4f levels that are left out, above all Pr's and Tb's, can really lie inside a wide gap, and make the real one narrower still."], "caution": "Some of these results are doubtful; see the notes after them.", "structure": {"cell": {"a": 17.533, "b": 5.04, "c": 11.574, "beta": 130.71}, "sites": [["Li", "4c", 0.25, 0.25, 0], ["Ho", "4e", 0, 0.7104, 0.25], ["Ho", "8f", 0.1212, 0.2939, 0.1496], ["Ge", "8f", 0.1455, 0.2645, 0.4901], ["O", "8f", 0.0329, 0.4229, 0.4283], ["O", "8f", 0.1321, 0.0796, 0.9756], ["O", "8f", 0.1556, 0.4313, 0.3665], ["O", "8f", 0.2285, 0.4055, 0.6712], ["F", "8f", 0.0701, 0.0929, 0.6676]], "relaxed_in": "r²SCAN", "starting_structure": "a measured one from the Crystallography Open Database"}, "values": {"host_band_gap_eV": 8.1, "stable_charges": null, "transition_levels": [{"charges": "+1/0", "above_valence_band_eV": null, "below_conduction_band_eV": null}, {"charges": "0/-2", "above_valence_band_eV": null, "below_conduction_band_eV": null}]}, "ground_state": {"method": "r²SCAN", "program": "our DFT code", "energy_above_hull_meV_per_atom": 7, "magnetic_order_without_4f_moments": "none"}, "notes_on_the_results": {"notes": ["Charges from +2 to −2 were calculated, in a supercell of 96 atoms whose images lie 11.6 Å apart. There, at one mean-value k-point, away from Γ, VASP relaxed 17 defect structures with PBEsol, and then, with r²SCAN, the best at each charge that the defect held. A relaxation stops, often at its first step in the second functional, once it is predicted to gain under 4 meV more in the first or 8 meV in the second, and that gain is counted. One that runs out of steps may have up to 50 meV left. The size correction (after Kumagai and Oba) uses a static permittivity of 11.4 to 16.5 by axis. Of two sites it is on the one that is lowest at a charge of 0, by 0.01 eV in PBEsol. Its other charges were started only there, and on another site its levels may differ.", "VASP then ran DD-RSH-CAM on four of the defect's structures and on the perfect cell, with the atoms held. Those are the states that were stable in r²SCAN or might become so, and the hybrid hasn't tested any other charge. The valence-band top is the perfect cell's highest level, moved by r²SCAN's step from its k-point to the true top, and the gap of 8.1 eV is DD-RSH-CAM's by our DFT code. The 4f electrons of Ho are held in the core, so any band edge, level or trapping that they would bring is left out. DD-RSH-CAM's share of exact exchange falls from 100% at short range to 30% at long range, which is the inverse of the crystal's electronic permittivity, and is half way between at 0.3 Å.", "The study in r²SCAN has these doubts. At a charge of −2, but for the move of the conduction-band bottom to HSE06's, electrons are bound hardly more deeply than in the perfect crystal, if at all, and may lie on the host. So that charge isn't counted. A hole traps itself beside it by 0.96 eV, and in the perfect crystal by 0.96 eV, so the defect hardly binds it, and the energy and levels at a charge of +1 aren't counted. Whether a charge more negative than 0 is stable isn't known, since that turns on an energy that this method can't give. The hybrid ran only on its structures, so a level beside a charge of +1 and −2 isn't settled here either.", "As the Fermi level rises through the gap, the defect's charge seems to go from +1 to 0, then −2. (+1/0) isn't settled, and came out 1.63 eV above the valence-band top and 6.47 eV below the conduction-band bottom. (0/−2) isn't settled, and came out 6.88 eV above the valence-band top and 1.21 eV below the conduction-band bottom. It takes more than one electron at once (negative U), and there the charge −1 lies 0.73 eV higher.", "Counting from the valence-band top, the study from r²SCAN's energies, in HSE06's gap of 6.2 eV, has (+1/0) at 0.96 eV; (0/−2) at 5.16 eV. That puts (+1/0) 5.21 eV and (0/−2) 1.02 eV below HSE06's conduction-band bottom. That study's energy at a charge of +1 isn't plain r²SCAN's, whose self-interaction tends to spread a carrier. The trapped hole's energy is taken from its orbital, as calculated in the same structure without that carrier. Not all of that study's levels are settled.", "At a charge of 0, it has 2 F at 2.21 Å and 6 O at 2.25 to 2.56 Å, where Ho had 2 F at 2.22 Å and 6 O at 2.27 to 2.54 Å. At a charge of +1, with one unpaired electron and 87% of the atoms' spin on two O, it has 2 F at 2.19 Å and 6 O at 2.26 to 2.52 Å, where Ho had 2 F at 2.22 Å and 6 O at 2.27 to 2.54 Å. At a charge of −2, it has 2 F at 2.21 Å and 6 O at 2.24 to 2.62 Å, where Ho had 2 F at 2.22 Å and 6 O at 2.27 to 2.54 Å.", "At a charge of +1, DD-RSH-CAM leaves a force of 0.8 eV/Å, net of any in the perfect cell, on an atom, so that state might gain up to some tenths of an eV by relaxing. With self-interaction taken out, the study in r²SCAN traps a hole 0.96 eV from the valence-band top, at a charge of +1. Methods can differ by half an eV or more on such a carrier, even on one structure."]}, "run_times": {"this_property": ["Our DFT code, r²SCAN DFPT permittivity and Born charges with their ground state (32 atoms, 24 k-points, 24-point k-mesh for the field's response in a reduced basis): 3.9 min on 16 vCPUs (AMD EPYC).", "Our DFT code, RPA@r²SCAN dielectric matrix at one q-point with its ground state (32 atoms, 3 k-points, 1,617 empty bands, 150 eV screening cutoff): 1.8 min on 16 vCPUs (Intel Xeon).", "Our DFT code, DD-RSH-CAM single point (32 atoms, 24 k-points): 2.7 min on 16 vCPUs (AMD EPYC).", "Our DFT code, r²SCAN single point (32 atoms, 24 k-points): 35 s on 4 vCPUs (Intel Xeon).", "Our DFT code, HSE06 single point (32 atoms, 24 k-points): 2.0 min on 16 vCPUs (AMD EPYC).", "Our DFT code, r²SCAN single point with band energies (32 atoms, 72 k-points, bands at 4 k-points): 17 s on 16 vCPUs (Intel Xeon).", "Our DFT code, r²SCAN DFPT Γ-point phonons, permittivity and Born charges with their ground state (32 atoms, 24 k-points, 24-point k-mesh for the field's response in a reduced basis): 26 min on 16 vCPUs (Intel Xeon).", "pydefect, finite-size charge corrections, 25 runs: 2 to 3 s each on 4 vCPUs, summing to 62 s.", "Its runs, timed or not, include those on the perfect crystal, and the semilocal search for the defect's structures."]}}